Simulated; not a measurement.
{"formula": "Fe2CoSn3", "space_group": "Cmmm", "property": "magnetic ground state among collinear orders", "method": {"name": "r²SCAN", "program": "dft", "known_error": "On metals of V to Ni other than oxides and halides in our tests, it told rightly whether a magnet has a net moment or is an antiferromagnet in 82 of 96, made strong magnets' net moments 14% too large on average, and gave moments to 13 of 22 that have no magnetic order. Its competing phases and elements may have used one too. Put on one zero, their energies agreed within 0.13 meV per atom in nine of ten, but about one magnetic run in fifty ended in another state."}, "notes": ["The moments are spins alone, and a site's is that within a sphere whose radius is about 0.4 of its atom's shortest bond.", "A label such as Sn1 counts that element's sites, in the structure's order.", "The values with spin–orbit coupling rest on a further run, with no atom moved and the spins started along c. All the others leave it out.", "Moments that are too large can reverse the polarisation's sign, as they do in iron.", "r²SCAN puts the magnetic metals Cr, Fe and Co too low in energy beside many of their compounds, so one that has been made can seem unstable, most of all where that element is among its competing phases. r²SCAN puts grey tin, the reference for Sn, about 0.1 eV per atom too far below white tin, the metal (against the real difference in Mehl et al., arXiv:2010.07168). So a metal's formation energy can be about 0.1 eV too high for each Sn atom, as our fit to measured intermetallics also finds, with a wide scatter. That changes its energy above the hull only where elemental Sn is a competing phase.", "In our tests r²SCAN made most magnetic metals' net moments too large, a few by over half. A weak moment can be several times too large, and even a large one may not be real."], "caution": "Some of these results are doubtful; see the notes after them.", "structure": {"cell": {"a": 5.29, "b": 9.184, "c": 4.507}, "sites": [["Fe", "4e", 0.25, 0.25, 0], ["Co", "2a", 0, 0, 0], ["Sn", "2b", 0.5, 0, 0], ["Sn", "4j", 0, 0.1674, 0.5]], "relaxed_in": "r²SCAN", "starting_structure": "a calculated one from the Open Quantum Materials Database"}, "values": {"magnetic_order": "ferromagnetic", "kind_of_order_is_decided_in_this_method": true, "net_moment_μB_per_formula_unit": 6.65, "magnetisation_T": 0.71, "site_moments_μB": {"Fe": 2.69, "Co": 1.66, "Sn1": -0.05}, "spin_polarisation_at_fermi_level_percent": -29, "with_spin_orbit": {"sizes_of_spin_moments_μB": {"Fe": 2.71, "Co": 1.68}, "net_spin_moment_μB_per_formula_unit": 6.76}, "without_it_on_the_same_k_points": {"sizes_of_spin_moments_μB": {"Fe": 2.71, "Co": 1.68}, "net_spin_moment_μB_per_formula_unit": 6.77}, "list_of_orders": [{"order": "parallel spins", "energy_meV_per_magnetic_atom": 0}, {"order": "spins opposed in none of the Fe–Fe pairs at 2.64 Å, none of the Co–Fe pairs at 2.65 Å, all of the Fe–Fe pairs at 4.51 Å and none at 4.60 Å", "energy_meV_per_magnetic_atom": 22}, {"order": "spins opposed in none of the Fe–Fe pairs at 2.64 Å, all of the Co–Fe pairs at 2.65 Å, all of the Fe–Fe pairs at 4.51 Å and none at 4.60 Å", "energy_meV_per_magnetic_atom": 54}, {"order": "spins opposed in all of the Fe–Fe pairs at 2.64 Å, half of the Co–Fe pairs at 2.65 Å, all of the Fe–Fe pairs at 4.51 Å and all at 4.60 Å", "energy_meV_per_magnetic_atom": 101}]}, "ground_state": {"method": "r²SCAN", "program": "dft", "energy_above_hull_meV_per_atom": 167}, "notes_on_the_results": {"notes": ["By their coarse meshes of k-points, the list's energies can be several meV off.", "The polarisation is averaged over about 0.1 eV, and is negative since it favours the minority spin.", "This is the lowest state found from 11 collinear starts. The list's distances and energies, per Fe or Co atom, are from rougher runs with fewer k-points, on the structure relaxed from parallel spins. With the two compared states relaxed and with the full k-points, the best other state lies 7.7 meV per Fe or Co atom higher. The list leaves out further states, from +68 up."]}}